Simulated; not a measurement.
{"formula": "CaGaAl", "space_group": "P-6m2", "property": "relaxed structure and formation energy", "method": {"name": "r²SCAN", "program": "dft", "known_error": "On alloys and other crystals with few anions or none in our tests, it missed measured formation enthalpies by 0.05 eV per atom and volumes by 1.5% on average. Its competing phases and elements may have used any of our builds. Put on one zero, their energies agreed within 0.13 meV per atom in nine of ten, but about one magnetic run in fifty ended in another state."}, "notes": ["The hull is built from a list of measured and predicted phases of these elements, in the same method. Most of those were relaxed by a learned potential and then loosely by DFT, which in a few left the potential's cell as it was.", "The states at the Fermi level are averaged over about 0.1 eV.", "The formation energy is relative to fcc Ca, α-Ga and fcc Al."], "values": {"formation_energy_eV_per_atom": -0.441, "energy_above_hull_meV_per_atom": 41, "cohesive_energy_eV_per_atom": 3.28, "band_gap_eV": 0.0, "states_at_fermi_level_per_eV_per_atom": 0.41, "unenhanced_sommerfeld_coefficient_mJ_per_K2_per_mol_of_atoms": 0.96, "density_g_per_cm3": 3.32, "volume_Å3_per_atom": 22.78, "magnetic_order": "none", "dimensions_of_bonding": 3, "is_polar": false, "nearest_neighbours_Å": {"Ga–Al": 2.54, "Ca–Ga": 3.26}, "neighbours": {"Ca": "6 Ga at 3.26 Å and 6 Al at 3.26 Å", "Ga": "3 Al at 2.54 Å and 6 Ca at 3.26 Å", "Al": "3 Ga at 2.54 Å and 6 Ca at 3.26 Å"}, "lowest_mixture_of_other_formulas": [{"formula": "CaAl2", "space_group": "Fd-3m", "share_of_atoms": 0.5, "formation_energy_eV_per_atom": -0.363, "structure_is_from": "the Materials Project"}, {"formula": "CaGa2", "space_group": "P6_3/mmc", "share_of_atoms": 0.5, "formation_energy_eV_per_atom": -0.601, "structure_is_from": "the Materials Project"}], "energy_above_that_mixture_meV_per_atom": 41}, "structure": {"cell": {"a": 4.402, "c": 4.073}, "sites": [["Ca", "1a", 0, 0, 0], ["Ga", "1d", "1/3", "2/3", 0.5], ["Al", "1f", "2/3", "1/3", 0.5]], "relaxed_in": "r²SCAN", "before_relaxation": {"source": "a calculated one from the Alexandria database", "space_group": "P-6m2", "cell": {"a": 4.501, "c": 3.816}, "sites": [["Ca", "1a", 0, 0, 0], ["Ga", "1d", "1/3", "2/3", 0.5], ["Al", "1f", "2/3", "1/3", 0.5]]}}, "notes_on_the_results": {"notes": ["DFT reaches this structure both by itself and after a learned potential has taken the relaxation's first steps. No distortion of lower symmetry was looked for, except any that an order of spins or orbitals brings, so the crystal may be unstable against one.", "Another structure of this formula, one from Alexandria in space group Pnma, lies 40 meV per atom below the crystal. That structure has a formation energy of −0.480 eV per atom and 21.5 Å³ per atom, and is listed with 12 atoms in its primitive cell. On its own mesh of k-points, that structure's gap is zero in r²SCAN.", "No lower state came from starting with parallel or opposed spins."]}, "run_times": {"relaxation_and_ground_state": ["The learned potential PET-MAD, first guess at the structure, which DFT may not use (3 atoms): 24 s on 4 vCPUs (AMD EPYC).", "r²SCAN single point, 10 runs: from 7 s (3 atoms, 768 k-points, light settings) to 23 s (6 atoms, 384 k-points, spin-polarised, light settings) on 4 vCPUs (Intel Xeon), summing to 1.9 min.", "r²SCAN relaxation, 3 runs (3 atoms): from 8 s (9×9×9 k-mesh, 2 steps) to 23 s (9×9×9 k-mesh, 11 steps) on 4 vCPUs (Intel Xeon), summing to 39 s.", "r²SCAN relaxation (3 atoms, 3,825 k-points, 6 steps): 19 s on 16 vCPUs (Intel Xeon).", "r²SCAN single point with band energies (3 atoms, 810 k-points, bands at 255 k-points): 11 s on 4 vCPUs (Intel Xeon).", "Together these used 18 vCPU-minutes."]}}